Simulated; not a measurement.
{"formula": "LiHoS2", "space_group": "R-3m", "property": "Seebeck coefficient against doping and temperature", "of": {"carriers": "electrons"}, "method": {"name": "Boltzmann equation at a constant relaxation time, on HSE06's bands without spin–orbit coupling, as our own script fitted them to its levels and r²SCAN's", "program": "Our DFT code and BoltzTraP2 26.3.1", "known_error": "In our only tests with gaps over 1 eV in r²SCAN, on three oxides and TiCoSb, whose gaps reach 2.2 eV, it fell short of all 14 measured coefficients, typically by a third. Those tests were with spin–orbit coupling."}, "notes": ["BoltzTraP2 interpolated the bands from 310 k-points that symmetry leaves distinct, and misses further points near the edges by about 3 meV.", "Each mass is that of one parabolic band with as many electrons and the same conductivity or Seebeck coefficient.", "The values without an axis are for grains of all orientations side by side.", "While one sign of carrier conducts, the coefficient depends on how the relaxation time changes with energy, and not on its length. The second set of values has scattering in proportion to the density of states, which in doped crystals missed measurements by more, nearly always falling short, and sometimes had the wrong sign.", "The highest power factor is sought among the dopings of 10¹⁷ to 10²¹ per cm³ that give the coefficient the carriers' own sign, and leave the Fermi level within 0.5 eV of the gap.", "Doping only moves the Fermi level in the static crystal's bands, which is crude at 10²¹ per cm³. Phonon drag and polarons are left out, and whether the crystal can be so doped or so heated isn't calculated.", "The remaining notes are on the crystal's structure and ground state.", "Ho is calculated as trivalent, with its 4f electrons held in the core, so their moment and levels are left out. Its PAW file is pslibrary's, regenerated with an added f projector that was set by agreement with VASP.", "The gap in r²SCAN is usually too narrow, but the 4f levels that are left out, above all Pr's and Tb's, can really lie inside a wide gap, and make the real one narrower still."], "caution": "Some of these results are doubtful; see the notes after them.", "structure": {"cell": {"a": 3.883, "c": 18.489}, "sites": [["Li", "3a", 0, 0, 0], ["Ho", "3b", 0, 0, 0.5], ["S", "6c", 0, 0, 0.2495]], "relaxed_in": "r²SCAN", "starting_structure": "a calculated one from the Materials Project"}, "values": {"net_doping_per_cm3": [1e+18, 1e+19, 1e+20, 1e+21], "seebeck_coefficient_microvolt_per_K": {"300 K": [-508, -312, -134, -35], "600 K": [-599, -401, -211, -69], "900 K": [-653, -455, -261, -100]}, "seebeck_coefficient_with_scattering_by_density_of_states_microvolt_per_K": {"300 K": [-458, -264, -98, -18], "600 K": [-549, -352, -166, -39], "900 K": [-601, -403, -212, -60]}, "seebeck_coefficient_by_axis_microvolt_per_K": {"a": {"300 K": [-508, -312, -135, -36], "600 K": [-600, -402, -212, -71], "900 K": [-655, -457, -263, -103]}, "c": {"300 K": [-507, -311, -133, -32], "600 K": [-596, -398, -208, -63], "900 K": [-647, -449, -255, -90]}}, "conductivity_over_relaxation_time_1e18_per_ohm_m_s": {"300 K": [0.063, 0.63, 6.2, 55], "600 K": [0.061, 0.61, 6.0, 54], "900 K": [0.059, 0.59, 5.8, 53]}, "conductivity_over_relaxation_time_by_axis_1e18_per_ohm_m_s": {"a": {"300 K": [0.068, 0.68, 6.7, 61], "600 K": [0.066, 0.66, 6.5, 60], "900 K": [0.064, 0.64, 6.4, 59]}, "c": {"300 K": [0.054, 0.54, 5.3, 44], "600 K": [0.051, 0.51, 5.0, 43], "900 K": [0.048, 0.48, 4.8, 41]}}, "fermi_level_above_the_conduction_band_bottom_eV": {"300 K": [-0.09, -0.03, 0.06, 0.3], "600 K": [-0.23, -0.11, 0.03, 0.29], "900 K": [-0.4, -0.22, -0.02, 0.28]}, "conductivity_mass_in_electron_masses": {"300 K": [0.44, 0.45, 0.45, 0.51], "600 K": [0.46, 0.46, 0.47, 0.52], "900 K": [0.48, 0.48, 0.48, 0.53]}, "seebeck_mass_in_electron_masses": {"300 K": [1.1, 1.1, 1.1, 1.2], "600 K": [1.1, 1.1, 1.1, 1.2], "900 K": [1.1, 1.1, 1.1, 1.2]}, "highest_power_factor_over_relaxation_time_1e10_W_per_m_K2_s": {"300 K": 11, "600 K": 31, "900 K": 55}, "doping_at_that_power_factor_per_cm3": {"300 K": 1e+20, "600 K": 3e+20, "900 K": 6e+20}, "seebeck_coefficient_at_that_power_factor_microvolt_per_K": {"300 K": -134, "600 K": -136, "900 K": -133}, "gap_of_these_bands_eV": 2.88}, "ground_state": {"method": "r²SCAN", "program": "our DFT code", "energy_above_hull_meV_per_atom": 0, "magnetic_order_without_4f_moments": "none"}, "notes_on_the_results": {"notes": ["The bands are r²SCAN's, corrected by a fit to HSE06's own levels at 58 k-points. Near the edges the fit misses a point that is left out of it by about 1 meV, on average.", "The bands have a gap of 2.88 eV, against a gap of 2.36 eV in r²SCAN. The 4f electrons of Ho are held in the core. That leaves out their moments, which would scatter the carriers, and their levels, which may lie in the gap and trap them.", "Within 0.3 eV of their bottom, the conduction bands have minima at the zone-boundary point k = (0, 0.5, 1) (3 valleys). Here k is in the reciprocal axes of the conventional cell. Valleys with a barrier of under 15 meV between them count as one.", "These bands leave out spin–orbit coupling, which our DFT code can't give with the PAW files that we made to hold 4f in the core. It would change the coefficient wherever it splits or moves a band's edge. In VASP's r²SCAN, the bands have a gap of 2.37 eV with it, and a gap of 2.39 eV without.", "The remaining notes are on the crystal's structure and ground state.", "Only estimates put some other structures of this formula higher, so one may still be lower. They rest partly on a stored DFT result in VASP's r²SCAN+rVV10, shifted by a fit to the scale of our DFT code's r²SCAN, and partly on a structure that a learned potential relaxed, and DFT didn't."]}, "run_times": {"this_property": ["Our DFT code, r²SCAN single point with band energies, 4 runs (4 atoms, 108 k-points): from 4 s (bands at 58 k-points) to 7 s (bands at 152 k-points) on 4 vCPUs (AMD EPYC), summing to 20 s.", "Gaussian-process model of a hybrid's correction to the bands, 3 runs: 1 s each on 4 vCPUs (AMD EPYC), summing to 3 s.", "Our DFT code, HSE06 single point with band energies, 2 runs (4 atoms, 64 k-points, light settings): 36 s (bands at 20 k-points) and 83 s (bands at 28 k-points) on 16 vCPUs (AMD EPYC).", "BoltzTraP2, band interpolation and Boltzmann transport (4 atoms, 4 bands, 310 irreducible k-points): 6 s on 4 vCPUs (AMD EPYC).", "BoltzTraP2, band interpolation and search for valleys (4 atoms, 4 bands, 310 irreducible k-points): 4 s on 4 vCPUs (AMD EPYC).", "Together these used 34 vCPU-minutes."]}}